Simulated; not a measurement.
{"formula": "NiGa2", "space_group": "I4/mmm", "property": "orbital make-up of the electronic states", "method": {"name": "r²SCAN, with Löwdin's projections of the states", "program": "our DFT code", "known_error": "In our tests on 61 crystals, our DFT code and VASP agreed within 0.05 eV on a centre and 1 point on a share nine times in ten, but another choice of orbitals often changes a share by 10 to 60% of itself, and typically moves a centre by 0.1 eV, or by 0.3 for an early metal's d and 0.7 for a metal's p."}, "notes": ["Our DFT code projects the states on free atoms' orbitals, made orthogonal by Löwdin's method, and our own script averages over energy, so counts and shares are approximate.", "A shell's centre is the mean energy of the middle 80% of its filled states, over all its element's atoms, and its marks are the means around their 10% and 90% points. Its count includes its share of the bonds, so a formally empty shell has one too.", "Energies are from the Fermi level, and states are counted down to −12 eV, or −17 for Ga 4s and Ga 4p. A shell may have gaps between its marks, so its centre is a mean and needn't be a level. Weight in a distant band can pull a mark far out, and the centre too.", "Densities of states are of both spins, and are converged to about 5%, except beside narrow peaks and in dips. Those at the Fermi level are averaged over about 0.1 eV, so beside a steep edge they take in its tail.", "The rest of the states lies in shells that aren't named, such as most elements' outer s, or in no orbital, as between the atoms. Most metals' empty p shells aren't projected on, so their neighbours' counts and shares take in part of that weight."], "structure": {"cell": {"a": 3.986, "c": 11.192}, "sites": [["Ni", "4e", 0, 0, 0.1188], ["Ga", "4c", 0, 0.5, 0], ["Ga", "4d", 0, 0.5, 0.25]], "relaxed_in": "r²SCAN", "starting_structure": "a calculated one from the Alexandria database"}, "values": {"filled_shells": {"Ni 3d": {"electrons_per_atom": 8.9, "centre_eV": -2.3, "lower_mark_eV": -3.8, "upper_mark_eV": -1.1}, "Ga 4s": {"electrons_per_atom": 1.1, "centre_eV": -6.79, "lower_mark_eV": -10.1, "upper_mark_eV": -2.9}, "Ga 4p": {"electrons_per_atom": 2.1, "centre_eV": -3.88, "lower_mark_eV": -8.6, "upper_mark_eV": -0.7}}, "states_at_the_fermi_level_per_eV_per_atom": 0.36, "mean_states_per_eV_per_atom_in_ranges_from_the_fermi_level": {"−1.5 to 0 eV": 0.56, "−0.3 to 0 eV": 0.4, "0 to 0.3 eV": 0.32, "0 to 1.5 eV": 0.25}, "shares_at_the_fermi_level_percent": {"Ga 4p": 51, "Ni 3d": 36, "Ga 4s": 8, "the rest": 5}, "states_at_the_fermi_level_per_eV_per_atom_of_its_element": {"Ni 3d": 0.39, "Ga 4s": 0.044, "Ga 4p": 0.27}}, "ground_state": {"method": "r²SCAN", "program": "our DFT code", "energy_above_hull_meV_per_atom": 30, "magnetic_order": "none"}, "notes_on_the_results": {"notes": ["Within 1.5 eV of the Fermi level the density of states, per eV and atom and averaged over about 0.1 eV, is highest (0.99) at the lower end of that range. Within 1.5 eV of the Fermi level it is lowest (0.19) at +1.00 eV."]}, "run_times": {"this_property": ["Our DFT code, r²SCAN single point with density of states (6 atoms, 10×10×10 k-mesh, 18×18×18 k-mesh for the density of states): 15 s on 16 vCPUs (AMD EPYC)."]}}